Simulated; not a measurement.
{"formula": "BiPtS", "space_group": "P2_13", "property": "optical response and colour of a metal", "method": {"name": "r²SCAN", "program": "dft", "known_error": "In our tests on 21 metals, its reflectance near 633 nm missed the measured one by 4 percentage points in the median, but by 19 to 28 in copper, TiN and AuAl₂, and in an earlier test by 38 in VN."}, "notes": ["The spectrum is that of independent particles, without local fields or spin–orbit coupling. The free electrons' damping isn't calculated, but taken as 0.1 eV. The transitions between bands are smeared by 0.1 eV, and their lifetimes, which would smooth peaks and dips, are left out.", "A reflectance is a flat surface's at normal incidence, and the colour is that of its mirror reflection in daylight. They and ε are means over polarisations. The film is free-standing and has that mean ε, and the sunlight is AM1.5G. The sphere is far smaller than the wavelength, and a value for a range is a mean over photon energy.", "The lowest plasmon is taken as the first energy at which ε₁ rises through zero with an ε₂ under 2, or under 5 if that zero is sharp. The strongest peak of energy loss can lie far higher. Over 8 eV ε₁ often grazes zero, so the plasmon can be many eV wide, and another zero could have counted. Its energy hasn't been tested against measurement."], "structure": {"cell": {"a": 6.353}, "sites": [["Bi", "4a", 0.3722, 0.3722, 0.3722], ["Pt", "4a", 0.0184, 0.0184, 0.0184], ["S", "4a", 0.6146, 0.6146, 0.6146]], "relaxed_in": "r²SCAN", "starting_structure": "a calculated one, made by putting other elements into a structure from the Materials Project or the Crystallography Open Database and relaxing it with the learned potential PET-OMat"}, "values": {"unscreened_plasma_energy_of_free_electrons_eV": 2.94, "lowest_plasmon_eV": 18.59, "interband_onset_eV": null, "reflectance_percent": {"450 nm": 44, "550 nm": 47, "633 nm": 48, "650 nm": 48}, "permittivity_at_633_nm": {"ε1": 5.6, "ε2": 18}, "interband_ε2": {"0.5 eV": 70, "0.75 eV": 32, "1 eV": 13, "1.25 eV": 15, "1.5 eV": 20, "2 eV": 18, "3 eV": 14, "5 eV": 10}, "colour_CIELAB": {"L*": 74, "a*": 0, "b*": 3, "C*": 3}, "sunlight_absorbed_by_an_opaque_piece_percent": 51, "daylight_through_a_10_nm_film_percent": 27, "absorption_of_a_small_sphere_in_water_um2_per_um3": {"400 to 700 nm": 13, "700 to 1350 nm": 6.1}, "mean_interband_ε2_from_800_to_2500_nm": 25}, "ground_state": {"method": "r²SCAN", "program": "dft", "energy_above_hull_meV_per_atom": 57, "magnetic_order": "none"}, "notes_on_the_results": {"notes": ["The mean ε₁ first rises through zero at 0.32 eV, but with an ε₂ of 83 that is too damped to count as a plasmon. The lowest zero that is sharp, or has little loss, is the plasmon at 18.59 eV.", "Up to 8 eV, the mean ε₂ of the transitions between bands has local peaks of 78 at 0.4 eV, 20 at 1.5 eV and 14 at 4.6 eV. It is already over 1 at 0.3 eV, the lowest energy that is looked at, so no onset is given. A clear window, in which it stays under 1 just above the plasmon, is looked for only where the plasmon lies under 5 eV.", "Between 0.5 and 5 eV, a small sphere of it in water absorbs with its most prominent peak at 1.03 eV, where its cross-section for each volume is 8.3 μm² per μm³ and ε is −0.68 + 13i. By 5 eV that cross-section has risen further, to 52. The sphere's plasmon needs ε₁ near −3.5 and a small ε₂."]}, "run_times": {"this_property": ["r²SCAN single point with independent-particle optics (12 atoms, 250 k-points, 173 bands, k·p interpolation between the k-points): 80 s on 4 vCPUs (AMD EPYC)."]}}